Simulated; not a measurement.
{"formula": "HfCrSb4", "space_group": "Cm", "property": "relaxed structure and formation energy", "method": {"name": "r²SCAN", "program": "dft", "known_error": "On magnetic metals in our tests, it missed measured formation enthalpies by 0.08 eV per atom and volumes by 2% on average. Its competing phases and elements may have used any of our builds. Put on one zero, their energies agreed within 0.13 meV per atom in nine of ten, but about one magnetic run in fifty ended in another state."}, "notes": ["A learned potential took the relaxation's first steps, and DFT finished it. No distortion of lower symmetry was looked for, except any that an order of spins or orbitals brings, so the crystal may be unstable against one.", "The values with spin–orbit coupling rest on a further run, with no atom moved and the spins started along c. All the others leave it out.", "The hull is built from a list of measured and predicted phases of these elements, in the same method. Most of those were relaxed by a learned potential and then loosely by DFT, which in a few left the potential's cell as it was.", "In our tests the cohesive energies of 22 transition metals missed by 0.4 eV per atom on average, and a compound carries its elements' errors in proportion.", "The states at the Fermi level are averaged over about 0.1 eV.", "A label such as Sb1 counts that element's sites, in the structure's order.", "Our list of phases has no other structure of this formula, so none was compared.", "r²SCAN puts the magnetic metals Cr, Fe and Co too low in energy beside many of their compounds, so one that has been made can seem unstable, most of all where that element is among its competing phases. In our tests, the formation energies of CoSb, Co₂P, Zr₂Co, HfCo₂, FeGe, FeSi and Cr₃Si lay about 0.1 to 0.2 eV per atom above measured ones, but those of Pt's alloys with Cr or Fe (CrPt₃, FePt, FePt₃ and Fe₃Pt) lay about as far below.", "r²SCAN can give a metal moments that are too large, or that the real one lacks, and can choose the wrong order."], "structure": {"cell": {"a": 10.182, "b": 3.858, "c": 8.365, "beta": 118.47}, "sites": [["Hf", "2a", 0, 0, 0], ["Cr", "2a", 0.2984, 0, 0.3794], ["Sb", "2a", 0.2927, 0, 0.7256], ["Sb", "2a", 0.557, 0, 0.2951], ["Sb", "2a", 0.7438, 0, 0.0741], ["Sb", "2a", 0.9758, 0, 0.6288]], "relaxed_in": "r²SCAN", "before_relaxation": {"source": "a guess, made by putting other elements into another crystal's structure, and relaxing or resizing it with learned potentials", "space_group": "Cm", "cell": {"a": 10.322, "b": 3.821, "c": 8.264, "beta": 119.61}, "sites": [["Hf", "2a", 0, 0, 0], ["Cr", "2a", 0.3055, 0, 0.3773], ["Sb", "2a", 0.2954, 0, 0.7166], ["Sb", "2a", 0.5611, 0, 0.301], ["Sb", "2a", 0.7484, 0, 0.0812], ["Sb", "2a", 0.9866, 0, 0.6312]]}}, "values": {"formation_energy_eV_per_atom": -0.159, "energy_above_hull_meV_per_atom": 125, "cohesive_energy_eV_per_atom": 3.5, "band_gap_eV": 0.0, "states_at_fermi_level_per_eV_per_atom": 0.48, "unenhanced_sommerfeld_coefficient_mJ_per_K2_per_mol_of_atoms": 1.13, "density_g_per_cm3": 8.25, "volume_Å3_per_atom": 24.07, "magnetic_order": "antiferromagnetic", "kind_of_order_is_decided_in_this_method": true, "net_moment_μB_per_formula_unit": 0.0, "formation_energy_with_spin_orbit_eV_per_atom": -0.161, "band_gap_with_spin_orbit_eV": 0.0, "states_at_fermi_level_with_spin_orbit_per_eV_per_atom": 0.47, "dimensions_of_bonding": 3, "is_polar": true, "nearest_neighbours_Å": {"Cr–Sb": 2.78, "Hf–Sb": 2.96}, "neighbours": {"Hf": "8 Sb (3 at 2.96, 4 at 2.97 and 1 at 3.00 Å) and 1 Cr at 3.18 Å", "Cr": "8 Sb at 2.78 to 3.03 Å and 1 Hf at 3.18 Å", "Sb1": "1 Cr at 2.92 Å, 3 Sb (1 at 2.93 and 2 at 3.05 Å) and 2 Hf at 2.97 Å", "Sb2": "3 Cr (2 at 2.93 and 1 at 3.03 Å), 2 Hf at 2.96 Å and 3 Sb (1 at 3.22 and 2 at 3.42 Å)", "Sb3": "3 Hf (1 at 2.96 and 2 at 2.97 Å), 2 Cr at 3.03 Å and 3 Sb (1 at 3.22 and 2 at 3.42 Å)", "Sb4": "2 Cr at 2.78 Å, 3 Sb (1 at 2.93 and 2 at 3.05 Å) and 1 Hf at 3.00 Å"}, "shortest_distances_of_other_pairs_Å": {"Hf–Hf": 3.86, "Cr–Cr": 3.86}, "lowest_mixture_of_other_formulas": [{"formula": "HfSb2", "space_group": "Pnnm", "share_of_atoms": 0.5, "formation_energy_eV_per_atom": -0.47, "structure_is_from": "the Materials Project"}, {"formula": "CrSb", "space_group": "P6_3/mmc", "share_of_atoms": 0.333, "formation_energy_eV_per_atom": -0.147, "structure_is_from": "the Materials Project"}, {"formula": "Sb", "share_of_atoms": 0.167}], "energy_above_that_mixture_meV_per_atom": 125}, "notes_on_the_results": {"notes": ["The formation energy is relative to hcp Hf, antiferromagnetic bcc Cr and rhombohedral Sb.", "The relaxed crystal is itself among the listed phases, one built by analogy with a form of HfMoSb₄."]}, "run_times": {"relaxation_and_ground_state": ["The learned potential PET-OMat, first guess at the structure, which DFT may not use (6 atoms): 13 s on 4 vCPUs (AMD EPYC).", "r²SCAN single point, 4 runs (6 atoms, spin-polarised): from 30 s (72 k-points) to 64 s (240 k-points, light settings) on 4 vCPUs (Intel Xeon), summing to 3.0 min.", "r²SCAN single point, 6 runs (spin-polarised): from 10 s (12 atoms, 120 k-points, light settings) to 66 s (12 atoms, 400 k-points) on 16 vCPUs, summing to 2.8 min.", "r²SCAN relaxation, 2 runs (spin-polarised): 26 s (12 atoms, 144 k-points, 7 steps) and 73 s (6 atoms, 288 k-points, 14 steps) on 16 vCPUs.", "r²SCAN single point with band energies (12 atoms, 400 k-points, bands at 239 k-points, spin-polarised): 2.4 min on 16 vCPUs (Intel Xeon).", "r²SCAN single point with density of states (12 atoms, 81 k-points, 648-point k-mesh for the density of states, spin-polarised): 75 s on 16 vCPUs (Intel Xeon).", "r²SCAN+SOC single point with density of states (12 atoms, 81 k-points, 648-point k-mesh for the density of states): 2.9 min on 16 vCPUs (Intel Xeon).", "Together these used 3.1 vCPU-hours."]}}